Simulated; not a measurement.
{"formula": "C4H5N3BrCl", "space_group": "P-1", "property": "electric field gradients and quadrupole couplings", "method": {"name": "r²SCAN+rVV10", "program": "dft", "known_error": "In our tests on 74 crystals, 83 quadrupole couplings of various elements lay typically 10% from the measured ones, and within 25% four times in five, though small ones can be far off."}, "notes": ["The gradients are for atoms at rest. Vzz is the tensor's principal value of largest size. A coupling is the size of eQVzz/h, for the isotope's tabulated quadrupole moment Q (Stone, IAEA, INDC(NDS)-0833, 2021). A site's number counts its element's sites in the structure's order.", "Our tests had no ²H, and no ¹⁴N in a molecule. Where water or a CH₃, NH₃ or NH₄ group turns, a measured coupling is an average, and can be far smaller.", "The remaining notes are on the crystal's structure and ground state.", "In a crystal of molecules, the gap in r²SCAN+rVV10 was typically 35 to 45% narrower than by G₀W₀ in our tests."], "caution": "Some of these results are doubtful; see the notes after them.", "values": {"sites": {"C1": {"Vzz_1e21_V_per_m2": 2.52, "asymmetry": 0.81}, "C2": {"Vzz_1e21_V_per_m2": 4.03, "asymmetry": 0.55}, "C3": {"Vzz_1e21_V_per_m2": 3.66, "asymmetry": 0.98}, "C4": {"Vzz_1e21_V_per_m2": 2.09, "asymmetry": 0.84}, "H1": {"Vzz_1e21_V_per_m2": 2.62, "asymmetry": 0.05, "isotope": "2H", "quadrupole_coupling_size_MHz": 0.181, "highest_NQR_line_MHz": 0.138}, "H2": {"Vzz_1e21_V_per_m2": 2.81, "asymmetry": 0.1, "isotope": "2H", "quadrupole_coupling_size_MHz": 0.194, "highest_NQR_line_MHz": 0.151}, "H3": {"Vzz_1e21_V_per_m2": 3.41, "asymmetry": 0.15, "isotope": "2H", "quadrupole_coupling_size_MHz": 0.236, "highest_NQR_line_MHz": 0.185}, "H4": {"Vzz_1e21_V_per_m2": 2.87, "asymmetry": 0.2, "isotope": "2H", "quadrupole_coupling_size_MHz": 0.199, "highest_NQR_line_MHz": 0.159}, "H5": {"Vzz_1e21_V_per_m2": 2.0, "asymmetry": 0.24, "isotope": "2H", "quadrupole_coupling_size_MHz": 0.138, "highest_NQR_line_MHz": 0.112}, "N1": {"Vzz_1e21_V_per_m2": -7.72, "asymmetry": 0.23, "isotope": "14N", "quadrupole_coupling_size_MHz": 3.82, "highest_NQR_line_MHz": 3.09}, "N2": {"Vzz_1e21_V_per_m2": -6.7, "asymmetry": 0.46, "isotope": "14N", "quadrupole_coupling_size_MHz": 3.31, "highest_NQR_line_MHz": 2.86}, "N3": {"Vzz_1e21_V_per_m2": 3.68, "asymmetry": 0.84, "isotope": "14N", "quadrupole_coupling_size_MHz": 1.82, "highest_NQR_line_MHz": 1.75}, "Br": {"Vzz_1e21_V_per_m2": 81.8, "asymmetry": 0.04, "isotope": "79Br", "quadrupole_coupling_size_MHz": 610, "highest_NQR_line_MHz": 305}, "Cl": {"Vzz_1e21_V_per_m2": 2.49, "asymmetry": 0.95, "Vzz_axis": "towards a neighbouring H", "isotope": "35Cl", "quadrupole_coupling_size_MHz": 4.92, "highest_NQR_line_MHz": 2.8}}}, "structure": {"cell": {"a": 5.813, "b": 7.136, "c": 8.282, "alpha": 91.5, "beta": 102.03, "gamma": 103.62}, "sites": [["C", "2i", 0.0219, 0.3537, 0.2814], ["C", "2i", 0.0319, 0.743, 0.5814], ["C", "2i", 0.1607, 0.6712, 0.8583], ["C", "2i", 0.4248, 0.8746, 0.7208], ["H", "2i", 0.1035, 0.2702, 0.5339], ["H", "2i", 0.1431, 0.6048, 0.972], ["H", "2i", 0.2165, 0.0013, 0.1743], ["H", "2i", 0.3177, 0.9555, 0.3795], ["H", "2i", 0.5248, 0.7906, 0.9603], ["N", "2i", 0.2495, 0.8544, 0.5825], ["N", "2i", 0.3546, 0.0205, 0.2757], ["N", "2i", 0.379, 0.7845, 0.8575], ["Br", "2i", 0.3267, 0.5186, 0.2819], ["Cl", "2i", 0.1919, 0.2127, 0.8663]], "relaxed_in": "r²SCAN+rVV10", "starting_structure": "a measured one from the Crystallography Open Database"}, "ground_state": {"method": "r²SCAN+rVV10", "program": "dft", "energy_above_hull_meV_per_atom": 197, "magnetic_order": "none"}, "notes_on_the_results": {"notes": ["By Löwdin's projections, Cl's p orbital along the axis of Vzz holds 1.85 electrons, and the two across it 1.93 each on average. These counts move charge from anions to cations, so they compare only between sites with like neighbours, and to about 0.03 electron. In our tests an imbalance of under 0.2 electron followed the gradient poorly.", "Where the asymmetry is near 1, Vzz's sign and axis say little."]}, "run_times": {"this_property": ["r²SCAN+rVV10 single point with electric field gradients (28 atoms, 140 k-points): 13 s on 16 vCPUs (AMD EPYC).", "r²SCAN+rVV10 single point (28 atoms, 140 k-points): 11 s on 16 vCPUs (AMD EPYC).", "Together these used 6.4 vCPU-minutes."]}}